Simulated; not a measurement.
{"formula": "HfZrCoAs", "space_group": "P2_1/m", "property": "relaxed structure and formation energy", "method": {"name": "r²SCAN", "program": "dft", "known_error": "On magnetic metals in our tests, it missed measured formation enthalpies by 0.08 eV per atom and volumes by 2% on average. Its competing phases and elements may have used any of our builds. Put on one zero, their energies agreed within 0.13 meV per atom in nine of ten, but about one magnetic run in fifty ended in another state."}, "notes": ["A learned potential took the relaxation's first steps, and DFT finished it. No distortion of lower symmetry was looked for, except any that an order of spins or orbitals brings, so the crystal may be unstable against one.", "The values with spin–orbit coupling rest on a further run, with no atom moved and the spins started along c. All the others leave it out.", "The hull is built from a list of measured and predicted phases of these elements, in the same method. Most of those were relaxed by a learned potential and then loosely by DFT, which in a few left the potential's cell as it was.", "In our tests the cohesive energies of 22 transition metals missed by 0.4 eV per atom on average, and a compound carries its elements' errors in proportion.", "The states at the Fermi level are averaged over about 0.1 eV.", "Our list of phases has no other structure of this formula, so none was compared.", "r²SCAN puts the magnetic metals Cr, Fe and Co too low in energy beside many of their compounds, so one that has been made can seem unstable, most of all where that element is among its competing phases. In our tests, the formation energies of CoSb, Co₂P, Zr₂Co, HfCo₂, FeGe, FeSi and Cr₃Si lay about 0.1 to 0.2 eV per atom above measured ones, but those of Pt's alloys with Cr or Fe (CrPt₃, FePt, FePt₃ and Fe₃Pt) lay about as far below.", "r²SCAN can give a metal moments that are too large, or that the real one lacks, and can choose the wrong order."], "values": {"formation_energy_eV_per_atom": -0.801, "energy_above_hull_meV_per_atom": 71, "cohesive_energy_eV_per_atom": 5.71, "band_gap_eV": 0.0, "states_at_fermi_level_per_eV_per_atom": 0.57, "unenhanced_sommerfeld_coefficient_mJ_per_K2_per_mol_of_atoms": 1.35, "density_g_per_cm3": 9.63, "volume_Å3_per_atom": 17.4, "magnetic_order": "antiferromagnetic", "kind_of_order_is_decided_in_this_method": true, "net_moment_μB_per_formula_unit": 0.0, "formation_energy_with_spin_orbit_eV_per_atom": -0.803, "band_gap_with_spin_orbit_eV": 0.0, "states_at_fermi_level_with_spin_orbit_per_eV_per_atom": 0.58, "dimensions_of_bonding": 3, "is_polar": false, "nearest_neighbours_Å": {"Co–As": 2.44, "Hf–Co": 2.64, "Zr–Co": 2.64}, "neighbours": {"Hf": "4 Co (2 at 2.64, 1 at 2.66 and 1 at 3.05 Å), 3 As (2 at 2.82 and 1 at 2.87 Å), 6 Hf (2 at 3.20, 2 at 3.46 and 2 at 3.68 Å) and 3 Zr (2 at 3.38 and 1 at 3.59 Å)", "Zr": "3 Co (2 at 2.64 and 1 at 3.01 Å), 4 As (1 at 2.77, 2 at 2.82 and 1 at 2.83 Å), 6 Zr (2 at 3.34, 2 at 3.57 and 2 at 3.68 Å) and 3 Hf (2 at 3.38 and 1 at 3.59 Å)", "Co": "2 As at 2.44 Å, 4 Hf (2 at 2.64, 1 at 2.66 and 1 at 3.05 Å) and 3 Zr (2 at 2.64 and 1 at 3.01 Å)", "As": "2 Co at 2.44 Å (98° apart), 4 Zr (1 at 2.77, 2 at 2.82 and 1 at 2.83 Å) and 3 Hf (2 at 2.82 and 1 at 2.87 Å)"}, "shortest_distances_of_other_pairs_Å": {"Co–Co": 3.68}, "lowest_mixture_of_other_formulas": [{"formula": "ZrAs", "space_group": "P6_3/mmc", "share_of_atoms": 0.5, "formation_energy_eV_per_atom": -1.332, "structure_is_from": "the Materials Project"}, {"formula": "HfCo", "space_group": "Pm-3m", "share_of_atoms": 0.5, "formation_energy_eV_per_atom": -0.412, "structure_is_from": "the Materials Project"}], "energy_above_that_mixture_meV_per_atom": 71}, "structure": {"cell": {"a": 5.302, "b": 3.679, "c": 7.569, "beta": 109.47}, "sites": [["Hf", "2e", 0.2375, 0.25, 0.4416], ["Zr", "2e", 0.6949, 0.25, 0.9138], ["Co", "2e", 0.6277, 0.25, 0.2931], ["As", "2e", 0.1297, 0.25, 0.7884]], "relaxed_in": "r²SCAN", "before_relaxation": {"source": "a calculated one, made by putting other elements into a structure from the Materials Project or the Crystallography Open Database and relaxing it with the learned potential PET-OMat", "space_group": "P2_1/m", "cell": {"a": 5.327, "b": 3.712, "c": 7.541, "beta": 109.64}, "sites": [["Hf", "2e", 0.2408, 0.25, 0.4453], ["Zr", "2e", 0.6901, 0.25, 0.9091], ["Co", "2e", 0.6302, 0.25, 0.2935], ["As", "2e", 0.1277, 0.25, 0.7902]]}}, "notes_on_the_results": {"notes": ["Through its 3 As, Hf shares edges with 2 Hf and 1 Zr, and corners with 2 Hf (Hf–As–Hf 81°) and 10 Zr. Through its 4 As, Zr shares edges with 1 Hf and 4 Zr, and corners with 10 Hf and 4 Zr (Zr–As–Zr 82 to 143°). That count leaves out Co.", "The formation energy is relative to hcp Hf, ω-Zr (lower in r²SCAN than its usual form), ferromagnetic fcc Co (lower in r²SCAN than its usual form) and black As (not its usual form)."]}, "run_times": {"relaxation_and_ground_state": ["r²SCAN single point, 10 runs (8 atoms): from 15 s (240 k-points, light settings) to 52 s (240 k-points, spin-polarised, light settings) on 4 vCPUs (AMD EPYC), summing to 3.6 min.", "r²SCAN single point, 12 runs: from 12 s (8 atoms, 630 k-points) to 1.8 min (16 atoms, 384 k-points, spin-polarised) on 16 vCPUs (AMD EPYC), summing to 6.9 min.", "r²SCAN relaxation, 3 runs: from 13 s (8 atoms, 270 k-points, 5 steps) to 46 s (16 atoms, 144 k-points, spin-polarised, 6 steps) on 16 vCPUs (AMD EPYC), summing to 73 s.", "r²SCAN single point with band energies (16 atoms, 384 k-points, bands at 434 k-points, spin-polarised): 2.7 min on 16 vCPUs (AMD EPYC).", "r²SCAN single point with density of states (16 atoms, 80 k-points, 640-point k-mesh for the density of states, spin-polarised): 41 s on 16 vCPUs (AMD EPYC).", "r²SCAN+SOC single point with density of states (16 atoms, 80 k-points, 640-point k-mesh for the density of states): 6.2 min on 16 vCPUs (AMD EPYC).", "Together these used 5.0 vCPU-hours."]}}